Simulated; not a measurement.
{"material": "amorphous Ga₀.₆Ti₀.₄O₁.₇ on GaN", "family": "amorphous insulators on GaN and silicon carbide", "design": {"channel": "GaN", "host": "Ga", "guest": "Ti", "share": 0.4, "nitrogen": 0}, "what": "one periodic stack of amorphous Ga₀.₆Ti₀.₄O₁.₇ and GaN(0001), with two interfaces", "formula": "Ga146Ti17H18N120O82", "method": "Quenched from the melt with the learned potential PET-MAD, and partly relaxed in r²SCAN with the channel's inner planes held. The barriers use this stack's line-up, HSE06 edges for the channel, and dielectric-dependent PBE0 edges for the vibrating glass. The channel is two mirrored halves, whose backs are capped with hydrogen and face each other across a gap.", "check_against_measurements": {"summary": "Barriers for holes were compared with 18 photoemission values from three groups, mostly of simple oxides on GaN. A change of insulator within one group's values was 0.63 eV off, against 1.03 eV for predicting no change, but among the metal oxides alone it was hardly better than predicting no change. Barriers for electrons failed the same check (1.6 eV off, no better than no change), and oxynitrides, the interface's own dipole and the other properties are unchecked.", "properties": {"barrier for holes": {"bar": "missed, with an error in a change of 0.63 eV, where 0.5 was allowed and predicting no change gives 1.03", "least_change_taken_as_resolved": "0.65 eV"}}, "failed": {"barrier for electrons": "an error in a change of 1.63 eV, against a bar of 0.50 and 1.60 for predicting no change"}}, "known_limit": "Against 12 measured cases on GaN and SiC, ten of this method's conduction edges were within about 0.8 eV, as often high as low. MgO's was about 3 eV too low, and that of an oxide of Al and Ti 1.5 eV too high. So a change in the barrier for electrons between insulators was no better than predicting none.", "caveats": ["By our own rule, a cell is partly crystallised if its cations' strongest Bragg peak is over half a perfect crystal's. Glassy ones have 0.15 to 0.4 of it, and some lie between.", "The hybrid's gaps of these glasses can miss those of real films by about 2 eV either way. Silica's is 9.9 eV against a measured 8.9 (Afanas'ev and Stesmans, 2000), and MgO's barriers on GaN are 2.3 eV for holes and 0.1 for electrons, against a measured 1.2 and 2.8 (Supardan and colleagues, 2019)."], "against_photoemission": "This very pair wasn't compared. In the check's Ga₂O₃ on GaN, the insulator's conduction edge over the channel's valence edge is 0.38 eV below one group's measured value, and the barrier for holes is within 0.1 eV of one group's measured value. This design may miss by another amount.", "quench_ps": 13.8, "partly_crystallised": false, "strongest_bragg_peak_of_the_cations": 0.178, "barriers_ev": {"electrons": 1.487, "holes": 0.924}, "r2scan_gap_at_one_k_point_ev": 2.113, "largest_force_left_ev_angstrom": 0.083, "structure_from_learned_potential": {"lattice_angstrom": [[9.567, 5.524, 0.0], [-9.567, 5.524, 0.0], [0.0, 0.0, 46.139]], "sites_fractional": [["Ga", 0.0026, 0.5025, 0.608], ["Ga", 0.1678, 0.8353, 0.6057], ["Ga", 0.0001, 0.9968, 0.6069], ["Ga", 0.1584, 0.326, 0.6092], ["Ga", 0.3355, 0.6715, 0.608], ["Ga", 0.3306, 0.1698, 0.6062], ["Ga", 0.4927, 0.4964, 0.6086], ["Ga", 0.6696, 0.8439, 0.609], ["Ga", 0.5026, 0.005, 0.6073], ["Ga", 0.6628, 0.3332, 0.6104], ["Ga", 0.8272, 0.6623, 0.6082], ["Ga", 0.8302, 0.1718, 0.6063], ["N", 0.1688, 0.6693, 0.5935], ["N", 0.3329, 0.0025, 0.5935], ["N", 0.1625, 0.1647, 0.593], ["N", 0.326, 0.4982, 0.5956], ["N", 0.501, 0.8367, 0.5938], ["N", 0.4991, 0.3349, 0.5937], ["N", 0.6615, 0.6689, 0.5959], ["N", 0.8366, 0.005, 0.5942], ["N", 0.6643, 0.1719, 0.593], ["N", 0.8325, 0.4982, 0.5953], ["N", 0.9964, 0.8284, 0.5939], ["N", 0.0003, 0.3359, 0.5942], ["Ga", 0.1671, 0.6668, 0.5515], ["Ga", 0.3338, 0.0006, 0.5515], ["Ga", 0.1661, 0.1666, 0.5513], ["Ga", 0.3322, 0.4995, 0.5525], ["Ga", 0.5002, 0.8339, 0.5518], ["Ga", 0.5007, 0.3337, 0.5518], ["Ga", 0.6656, 0.6671, 0.5526], ["Ga", 0.8335, 0.0004, 0.5518], ["Ga", 0.666, 0.1679, 0.5515], ["Ga", 0.8329, 0.499, 0.5525], ["Ga", 0.9993, 0.8325, 0.5515], ["Ga", 0.0007, 0.3339, 0.5519], ["N", 0.0, 0.5, 0.5379], ["N", 0.1667, 0.8333, 0.5379], ["N", 0.0, 0.0, 0.5379], ["N", 0.1667, 0.3333, 0.5379], ["N", 0.3333, 0.6667, 0.5379], ["N", 0.3333, 0.1667, 0.5379], ["N", 0.5, 0.5, 0.5379], ["N", 0.6667, 0.8333, 0.5379], ["N", 0.5, 0.0, 0.5379], ["N", 0.6667, 0.3333, 0.5379], ["N", 0.8333, 0.6667, 0.5379], ["N", 0.8333, 0.1667, 0.5379], ["Ga", 0.0, 0.5, 0.4955], ["Ga", 0.1667, 0.8333, 0.4955], ["Ga", 0.0, 0.0, 0.4955], ["Ga", 0.1667, 0.3333, 0.4955], ["Ga", 0.3333, 0.6667, 0.4955], ["Ga", 0.3333, 0.1667, 0.4955], ["Ga", 0.5, 0.5, 0.4955], ["Ga", 0.6667, 0.8333, 0.4955], ["Ga", 0.5, 0.0, 0.4955], ["Ga", 0.6667, 0.3333, 0.4955], ["Ga", 0.8333, 0.6667, 0.4955], ["Ga", 0.8333, 0.1667, 0.4955], ["N", 0.1667, 0.6667, 0.4817], ["N", 0.3333, 1.0, 0.4817], ["N", 0.1667, 0.1667, 0.4817], ["N", 0.3333, 0.5, 0.4817], ["N", 0.5, 0.8333, 0.4817], ["N", 0.5, 0.3333, 0.4817], ["N", 0.6667, 0.6667, 0.4817], ["N", 0.8333, 1.0, 0.4817], ["N", 0.6667, 0.1667, 0.4817], ["N", 0.8333, 0.5, 0.4817], ["N", 0.0, 0.8333, 0.4817], ["N", 1.0, 0.3333, 0.4817], ["Ga", 0.1667, 0.6667, 0.4392], ["Ga", 0.3333, 1.0, 0.4392], ["Ga", 0.1667, 0.1667, 0.4392], ["Ga", 0.3333, 0.5, 0.4392], ["Ga", 0.5, 0.8333, 0.4392], ["Ga", 0.5, 0.3333, 0.4392], ["Ga", 0.6667, 0.6667, 0.4392], ["Ga", 0.8333, 1.0, 0.4392], ["Ga", 0.6667, 0.1667, 0.4392], ["Ga", 0.8333, 0.5, 0.4392], ["Ga", 0.0, 0.8333, 0.4392], ["Ga", 1.0, 0.3333, 0.4392], ["N", 0.0, 0.5, 0.4254], ["N", 0.1667, 0.8333, 0.4254], ["N", 0.0, 0.0, 0.4254], ["N", 0.1667, 0.3333, 0.4254], ["N", 0.3333, 0.6667, 0.4254], ["N", 0.3333, 0.1667, 0.4254], ["N", 0.5, 0.5, 0.4254], ["N", 0.6667, 0.8333, 0.4254], ["N", 0.5, 0.0, 0.4254], ["N", 0.6667, 0.3333, 0.4254], ["N", 0.8333, 0.6667, 0.4254], ["N", 0.8333, 0.1667, 0.4254], ["Ga", 0.0, 0.5, 0.383], ["Ga", 0.1667, 0.8333, 0.383], ["Ga", 0.0, 0.0, 0.383], ["Ga", 0.1667, 0.3333, 0.383], ["Ga", 0.3333, 0.6667, 0.383], ["Ga", 0.3333, 0.1667, 0.383], ["Ga", 0.5, 0.5, 0.383], ["Ga", 0.6667, 0.8333, 0.383], ["Ga", 0.5, 0.0, 0.383], ["Ga", 0.6667, 0.3333, 0.383], ["Ga", 0.8333, 0.6667, 0.383], ["Ga", 0.8333, 0.1667, 0.383], ["N", 0.1667, 0.6667, 0.3691], ["N", 0.3333, 1.0, 0.3691], ["N", 0.1667, 0.1667, 0.3691], ["N", 0.3333, 0.5, 0.3691], ["N", 0.5, 0.8333, 0.3691], ["N", 0.5, 0.3333, 0.3691], ["N", 0.6667, 0.6667, 0.3691], ["N", 0.8333, 1.0, 0.3691], ["N", 0.6667, 0.1667, 0.3691], ["N", 0.8333, 0.5, 0.3691], ["N", 0.0, 0.8333, 0.3691], ["N", 1.0, 0.3333, 0.3691], ["H", 0.3333, 1.0, 0.347], ["H", 0.1667, 0.1667, 0.347], ["H", 0.3333, 0.5, 0.347], ["H", 0.5, 0.8333, 0.347], ["H", 0.6667, 0.6667, 0.347], ["H", 0.6667, 0.1667, 0.347], ["H", 0.8333, 0.5, 0.347], ["H", 0.0, 0.8333, 0.347], ["H", 1.0, 0.3333, 0.347], ["Ga", 0.9956, 0.4954, 0.0025], ["Ga", 0.1654, 0.8326, 0.0006], ["Ga", 0.9981, 0.9964, 0.0001], ["Ga", 0.1613, 0.3263, 0.0019], ["Ga", 0.33, 0.6669, 0.0005], ["Ga", 0.3331, 0.1674, 0.0031], ["Ga", 0.4978, 0.4994, 0.9996], ["Ga", 0.6611, 0.8343, 0.9974], ["Ga", 0.4959, 0.9991, 0.9989], ["Ga", 0.6652, 0.3363, 0.0009], ["Ga", 0.8377, 0.6698, 0.9995], ["Ga", 0.8245, 0.1599, 0.0021], ["N", 0.1626, 0.664, 0.0142], ["N", 0.3319, 0.999, 0.0142], ["N", 0.1628, 0.1618, 0.0153], ["N", 0.3296, 0.4982, 0.0131], ["N", 0.4975, 0.8333, 0.014], ["N", 0.5, 0.3364, 0.0149], ["N", 0.6669, 0.6689, 0.0116], ["N", 0.8296, 0.9943, 0.0133], ["N", 0.6605, 0.1667, 0.0139], ["N", 0.831, 0.5013, 0.0146], ["N", 0.0004, 0.8332, 0.0145], ["N", 0.9946, 0.3277, 0.0151], ["Ga", 0.1665, 0.6667, 0.0565], ["Ga", 0.3336, 0.9995, 0.0564], ["Ga", 0.1657, 0.1655, 0.057], ["Ga", 0.3332, 0.5, 0.0561], ["Ga", 0.5004, 0.8338, 0.056], ["Ga", 0.5006, 0.3343, 0.0568], ["Ga", 0.6672, 0.6677, 0.0552], ["Ga", 0.8328, 0.9984, 0.056], ["Ga", 0.6653, 0.1665, 0.0563], ["Ga", 0.8328, 0.5005, 0.0566], ["Ga", 0.0002, 0.8334, 0.0564], ["Ga", 0.9994, 0.3325, 0.057], ["N", 0.0, 0.5, 0.0702], ["N", 0.1667, 0.8333, 0.0702], ["N", 0.0, 0.0, 0.0702], ["N", 0.1667, 0.3333, 0.0702], ["N", 0.3333, 0.6667, 0.0702], ["N", 0.3333, 0.1667, 0.0702], ["N", 0.5, 0.5, 0.0702], ["N", 0.6667, 0.8333, 0.0702], ["N", 0.5, 0.0, 0.0702], ["N", 0.6667, 0.3333, 0.0702], ["N", 0.8333, 0.6667, 0.0702], ["N", 0.8333, 0.1667, 0.0702], ["Ga", 0.0, 0.5, 0.1126], ["Ga", 0.1667, 0.8333, 0.1126], ["Ga", 0.0, 0.0, 0.1126], ["Ga", 0.1667, 0.3333, 0.1126], ["Ga", 0.3333, 0.6667, 0.1126], ["Ga", 0.3333, 0.1667, 0.1126], ["Ga", 0.5, 0.5, 0.1126], ["Ga", 0.6667, 0.8333, 0.1126], ["Ga", 0.5, 0.0, 0.1126], ["Ga", 0.6667, 0.3333, 0.1126], ["Ga", 0.8333, 0.6667, 0.1126], ["Ga", 0.8333, 0.1667, 0.1126], ["N", 0.1667, 0.6667, 0.1265], ["N", 0.3333, 1.0, 0.1265], ["N", 0.1667, 0.1667, 0.1265], ["N", 0.3333, 0.5, 0.1265], ["N", 0.5, 0.8333, 0.1265], ["N", 0.5, 0.3333, 0.1265], ["N", 0.6667, 0.6667, 0.1265], ["N", 0.8333, 1.0, 0.1265], ["N", 0.6667, 0.1667, 0.1265], ["N", 0.8333, 0.5, 0.1265], ["N", 0.0, 0.8333, 0.1265], ["N", 1.0, 0.3333, 0.1265], ["Ga", 0.1667, 0.6667, 0.1689], ["Ga", 0.3333, 1.0, 0.1689], ["Ga", 0.1667, 0.1667, 0.1689], ["Ga", 0.3333, 0.5, 0.1689], ["Ga", 0.5, 0.8333, 0.1689], ["Ga", 0.5, 0.3333, 0.1689], ["Ga", 0.6667, 0.6667, 0.1689], ["Ga", 0.8333, 1.0, 0.1689], ["Ga", 0.6667, 0.1667, 0.1689], ["Ga", 0.8333, 0.5, 0.1689], ["Ga", 0.0, 0.8333, 0.1689], ["Ga", 1.0, 0.3333, 0.1689], ["N", 0.0, 0.5, 0.1827], ["N", 0.1667, 0.8333, 0.1827], ["N", 0.0, 0.0, 0.1827], ["N", 0.1667, 0.3333, 0.1827], ["N", 0.3333, 0.6667, 0.1827], ["N", 0.3333, 0.1667, 0.1827], ["N", 0.5, 0.5, 0.1827], ["N", 0.6667, 0.8333, 0.1827], ["N", 0.5, 0.0, 0.1827], ["N", 0.6667, 0.3333, 0.1827], ["N", 0.8333, 0.6667, 0.1827], ["N", 0.8333, 0.1667, 0.1827], ["Ga", 0.0, 0.5, 0.2252], ["Ga", 0.1667, 0.8333, 0.2252], ["Ga", 0.0, 0.0, 0.2252], ["Ga", 0.1667, 0.3333, 0.2252], ["Ga", 0.3333, 0.6667, 0.2252], ["Ga", 0.3333, 0.1667, 0.2252], ["Ga", 0.5, 0.5, 0.2252], ["Ga", 0.6667, 0.8333, 0.2252], ["Ga", 0.5, 0.0, 0.2252], ["Ga", 0.6667, 0.3333, 0.2252], ["Ga", 0.8333, 0.6667, 0.2252], ["Ga", 0.8333, 0.1667, 0.2252], ["N", 0.1667, 0.6667, 0.239], ["N", 0.3333, 1.0, 0.239], ["N", 0.1667, 0.1667, 0.239], ["N", 0.3333, 0.5, 0.239], ["N", 0.5, 0.8333, 0.239], ["N", 0.5, 0.3333, 0.239], ["N", 0.6667, 0.6667, 0.239], ["N", 0.8333, 1.0, 0.239], ["N", 0.6667, 0.1667, 0.239], ["N", 0.8333, 0.5, 0.239], ["N", 0.0, 0.8333, 0.239], ["N", 1.0, 0.3333, 0.239], ["H", 0.3333, 1.0, 0.2611], ["H", 0.1667, 0.1667, 0.2611], ["H", 0.3333, 0.5, 0.2611], ["H", 0.5, 0.8333, 0.2611], ["H", 0.6667, 0.6667, 0.2611], ["H", 0.6667, 0.1667, 0.2611], ["H", 0.8333, 0.5, 0.2611], ["H", 0.0, 0.8333, 0.2611], ["H", 1.0, 0.3333, 0.2611], ["Ti", 0.1768, 0.6768, 0.6669], ["O", 0.1876, 0.0133, 0.9184], ["Ga", 0.706, 0.0979, 0.8251], ["O", 0.0512, 0.7094, 0.691], ["Ga", 0.3583, 0.5769, 0.7124], ["O", 0.9546, 0.7622, 0.9013], ["O", 0.7204, 0.508, 0.7076], ["Ga", 0.3625, 0.7444, 0.7688], ["O", 0.6808, 0.6912, 0.9156], ["O", 0.9737, 0.8347, 0.8001], ["O", 0.2768, 0.9285, 0.7942], ["O", 0.2705, 0.2442, 0.7488], ["Ti", 0.3145, 0.8089, 0.9382], ["Ga", 0.4043, 0.6219, 0.8711], ["Ti", 0.4418, 0.0707, 0.7813], ["Ti", 0.8273, 0.6709, 0.8267], ["Ga", 0.2808, 0.1094, 0.7245], ["O", 0.1776, 0.7196, 0.9095], ["Ga", 0.0755, 0.3048, 0.7884], ["O", 0.664, 0.3728, 0.9606], ["O", 0.2345, 0.6474, 0.7038], ["O", 0.7222, 0.3406, 0.76], ["Ti", 0.0142, 0.6305, 0.8867], ["O", 0.6705, 0.8951, 0.6476], ["O", 0.4954, 0.5008, 0.9588], ["O", 0.3262, 0.6837, 0.9605], ["O", 0.5053, 0.0343, 0.6465], ["Ti", 0.1713, 0.2659, 0.8432], ["O", 0.4877, 0.9906, 0.9589], ["O", 0.519, 0.6406, 0.6917], ["O", 0.8881, 0.6785, 0.9603], ["O", 0.8766, 0.8545, 0.8505], ["Ga", 0.5225, 0.7757, 0.6698], ["O", 0.4794, 0.8848, 0.9114], ["Ti", 0.7757, 0.7368, 0.8825], ["O", 0.46, 0.4629, 0.6478], ["O", 0.0064, 0.2005, 0.8656], ["O", 0.3267, 0.7268, 0.86], ["Ga", 0.494, 0.3384, 0.9431], ["O", 0.3357, 0.0036, 0.6988], ["Ga", 0.7991, 0.6837, 0.7285], ["O", 0.0193, 0.9843, 0.96], ["O", 0.0262, 0.2748, 0.7515], ["Ga", 0.9257, 0.962, 0.8165], ["O", 0.7647, 0.1292, 0.906], ["O", 0.267, 0.4375, 0.865], ["O", 0.4555, 0.2384, 0.798], ["O", 0.8737, 0.4932, 0.908], ["O", 0.3892, 0.6081, 0.751], ["O", 0.0548, 0.5338, 0.6469], ["Ti", 0.4979, 0.0246, 0.719], ["Ti", 0.925, 0.4544, 0.8321], ["O", 0.1163, 0.2788, 0.9633], ["Ga", 0.5335, 0.6635, 0.9372], ["O", 0.6485, 0.364, 0.6494], ["O", 0.808, 0.196, 0.6446], ["O", 0.4809, 0.7364, 0.7974], ["Ga", 0.6379, 0.3884, 0.786], ["Ga", 0.839, 0.5045, 0.9452], ["O", 0.8815, 0.8152, 0.6989], ["O", 0.1782, 0.6988, 0.7623], ["O", 0.5353, 0.4742, 0.7747], ["O", 0.8055, 0.1447, 0.9619], ["Ga", 0.1426, 0.2664, 0.7265], ["Ga", 0.2229, 0.4071, 0.9051], ["Ti", 0.4324, 0.9007, 0.8726], ["O", 0.2539, 0.1793, 0.8562], ["O", 0.4487, 0.1403, 0.7433], ["Ga", 0.3454, 0.0231, 0.6595], ["O", 0.5804, 0.9549, 0.8485], ["Ga", 0.0146, 0.1087, 0.6704], ["O", 0.1839, 0.8454, 0.6471], ["Ga", 0.5682, 0.6554, 0.7734], ["Ga", 0.6137, 0.8083, 0.8271], ["O", 0.1363, 0.2707, 0.6484], ["Ga", 0.0379, 0.845, 0.9371], ["Ti", 0.5942, 0.4494, 0.6744], ["O", 0.0404, 0.3544, 0.9131], ["O", 0.9594, 0.4513, 0.9634], ["Ti", 0.106, 0.8342, 0.7733], ["O", 0.9518, 0.682, 0.747], ["O", 0.2571, 0.3736, 0.8056], ["O", 0.9929, 0.9633, 0.6473], ["O", 0.2444, 0.2612, 0.9129], ["O", 0.4608, 0.9236, 0.7528], ["O", 0.3596, 0.0137, 0.8732], ["O", 0.1811, 0.8363, 0.9603], ["Ga", 0.7558, 0.3645, 0.7224], ["O", 0.307, 0.1554, 0.6461], ["O", 0.7996, 0.2598, 0.8459], ["Ti", 0.9616, 0.7951, 0.6692], ["O", 0.8663, 0.0917, 0.69], ["O", 0.0043, 0.4598, 0.8681], ["O", 0.2444, 0.4002, 0.6992], ["O", 0.9476, 0.4504, 0.7193], ["O", 0.3503, 0.7064, 0.6486], ["O", 0.6683, 0.1839, 0.7042], ["Ti", 0.899, 0.2601, 0.8819], ["Ti", 0.716, 0.0838, 0.6736], ["O", 0.6302, 0.8381, 0.9571], ["O", 0.4801, 0.2613, 0.908], ["O", 0.6892, 0.6937, 0.8101], ["O", 0.1479, 0.9571, 0.7465], ["O", 0.0174, 0.4143, 0.8066], ["O", 0.9884, 0.6482, 0.845], ["O", 0.5994, 0.1062, 0.7974], ["O", 0.4459, 0.3128, 0.6931], ["O", 0.3802, 0.5828, 0.9115], ["O", 0.3397, 0.2047, 0.9642], ["Ga", 0.3612, 0.3243, 0.7824], ["O", 0.5423, 0.9201, 0.6945], ["Ti", 0.0633, 0.6242, 0.7266], ["Ga", 0.9681, 0.2975, 0.9489], ["Ga", 0.1698, 0.1482, 0.9445], ["O", 0.1491, 0.1368, 0.699], ["O", 0.7402, 0.5895, 0.8622], ["O", 0.0493, 0.1468, 0.8114], ["Ti", 0.3157, 0.1347, 0.8912], ["Ga", 0.6453, 0.0111, 0.9367], ["O", 0.7658, 0.9754, 0.8125], ["Ga", 0.3029, 0.3107, 0.6696], ["O", 0.8199, 0.6612, 0.6484], ["O", 0.7819, 0.4891, 0.8123], ["O", 0.5889, 0.7224, 0.8629], ["O", 0.708, 0.7479, 0.7487]]}, "structure_after_r2scan": {"lattice_angstrom": [[9.567, 5.524, 0.0], [-9.567, 5.524, 0.0], [0.0, 0.0, 46.139]], "sites_fractional": [["Ga", 0.0058, 0.5026, 0.6083], ["Ga", 0.1714, 0.836, 0.6059], ["Ga", 0.0034, 0.9974, 0.6072], ["Ga", 0.1621, 0.3263, 0.6096], ["Ga", 0.339, 0.6719, 0.6078], ["Ga", 0.334, 0.1697, 0.6064], ["Ga", 0.497, 0.497, 0.6088], ["Ga", 0.6729, 0.8442, 0.6088], ["Ga", 0.5055, 0.0054, 0.6072], ["Ga", 0.6666, 0.3341, 0.61], ["Ga", 0.8318, 0.6636, 0.6083], ["Ga", 0.8334, 0.1717, 0.6064], ["N", 0.1719, 0.6699, 0.5935], ["N", 0.3359, 0.003, 0.5933], ["N", 0.166, 0.1653, 0.5932], ["N", 0.3296, 0.4982, 0.5958], ["N", 0.5042, 0.8373, 0.5936], ["N", 0.5022, 0.3352, 0.5937], ["N", 0.6655, 0.6694, 0.596], ["N", 0.8401, 0.0055, 0.5942], ["N", 0.668, 0.1723, 0.593], ["N", 0.8364, 0.4994, 0.5951], ["N", 0.0002, 0.8296, 0.5939], ["N", 0.004, 0.3364, 0.5943], ["Ga", 0.1674, 0.6669, 0.5516], ["Ga", 0.3341, 0.0007, 0.5514], ["Ga", 0.1665, 0.1668, 0.5515], ["Ga", 0.3324, 0.4993, 0.5527], ["Ga", 0.5006, 0.834, 0.5518], ["Ga", 0.501, 0.3337, 0.5519], ["Ga", 0.6662, 0.6671, 0.5527], ["Ga", 0.8341, 0.0007, 0.5519], ["Ga", 0.6665, 0.168, 0.5515], ["Ga", 0.8335, 0.4993, 0.5525], ["Ga", 0.9998, 0.8326, 0.5517], ["Ga", 0.0012, 0.3341, 0.552], ["N", 0.0, 0.5, 0.5379], ["N", 0.1667, 0.8333, 0.5379], ["N", 0.0, 0.0, 0.5379], ["N", 0.1667, 0.3333, 0.5379], ["N", 0.3333, 0.6667, 0.5379], ["N", 0.3333, 0.1667, 0.5379], ["N", 0.5, 0.5, 0.5379], ["N", 0.6667, 0.8333, 0.5379], ["N", 0.5, 0.0, 0.5379], ["N", 0.6667, 0.3333, 0.5379], ["N", 0.8333, 0.6667, 0.5379], ["N", 0.8333, 0.1667, 0.5379], ["Ga", 0.0, 0.5, 0.4955], ["Ga", 0.1667, 0.8333, 0.4955], ["Ga", 0.0, 0.0, 0.4955], ["Ga", 0.1667, 0.3333, 0.4955], ["Ga", 0.3333, 0.6667, 0.4955], ["Ga", 0.3333, 0.1667, 0.4955], ["Ga", 0.5, 0.5, 0.4955], ["Ga", 0.6667, 0.8333, 0.4955], ["Ga", 0.5, 0.0, 0.4955], ["Ga", 0.6667, 0.3333, 0.4955], ["Ga", 0.8333, 0.6667, 0.4955], ["Ga", 0.8333, 0.1667, 0.4955], ["N", 0.1667, 0.6667, 0.4817], ["N", 0.3333, 1.0, 0.4817], ["N", 0.1667, 0.1667, 0.4817], ["N", 0.3333, 0.5, 0.4817], ["N", 0.5, 0.8333, 0.4817], ["N", 0.5, 0.3333, 0.4817], ["N", 0.6667, 0.6667, 0.4817], ["N", 0.8333, 1.0, 0.4817], ["N", 0.6667, 0.1667, 0.4817], ["N", 0.8333, 0.5, 0.4817], ["N", 0.0, 0.8333, 0.4817], ["N", 1.0, 0.3333, 0.4817], ["Ga", 0.1667, 0.6667, 0.4392], ["Ga", 0.3333, 1.0, 0.4392], ["Ga", 0.1667, 0.1667, 0.4392], ["Ga", 0.3333, 0.5, 0.4392], ["Ga", 0.5, 0.8333, 0.4392], ["Ga", 0.5, 0.3333, 0.4392], ["Ga", 0.6667, 0.6667, 0.4392], ["Ga", 0.8333, 1.0, 0.4392], ["Ga", 0.6667, 0.1667, 0.4392], ["Ga", 0.8333, 0.5, 0.4392], ["Ga", 0.0, 0.8333, 0.4392], ["Ga", 1.0, 0.3333, 0.4392], ["N", 0.0, 0.5, 0.4254], ["N", 0.1667, 0.8333, 0.4254], ["N", 0.0, 0.0, 0.4254], ["N", 0.1667, 0.3333, 0.4254], ["N", 0.3333, 0.6667, 0.4254], ["N", 0.3333, 0.1667, 0.4254], ["N", 0.5, 0.5, 0.4254], ["N", 0.6667, 0.8333, 0.4254], ["N", 0.5, 0.0, 0.4254], ["N", 0.6667, 0.3333, 0.4254], ["N", 0.8333, 0.6667, 0.4254], ["N", 0.8333, 0.1667, 0.4254], ["Ga", 0.0, 0.5, 0.383], ["Ga", 0.1667, 0.8333, 0.383], ["Ga", 0.0, 0.0, 0.383], ["Ga", 0.1667, 0.3333, 0.383], ["Ga", 0.3333, 0.6667, 0.383], ["Ga", 0.3333, 0.1667, 0.383], ["Ga", 0.5, 0.5, 0.383], ["Ga", 0.6667, 0.8333, 0.383], ["Ga", 0.5, 0.0, 0.383], ["Ga", 0.6667, 0.3333, 0.383], ["Ga", 0.8333, 0.6667, 0.383], ["Ga", 0.8333, 0.1667, 0.383], ["N", 0.1667, 0.6667, 0.3691], ["N", 0.3333, 1.0, 0.3691], ["N", 0.1667, 0.1667, 0.3691], ["N", 0.3333, 0.5, 0.3691], ["N", 0.5, 0.8333, 0.3691], ["N", 0.5, 0.3333, 0.3691], ["N", 0.6667, 0.6667, 0.3691], ["N", 0.8333, 1.0, 0.3691], ["N", 0.6667, 0.1667, 0.3691], ["N", 0.8333, 0.5, 0.3691], ["N", 0.0, 0.8333, 0.3691], ["N", 1.0, 0.3333, 0.3691], ["H", 0.3333, 1.0, 0.347], ["H", 0.1667, 0.1667, 0.347], ["H", 0.3333, 0.5, 0.347], ["H", 0.5, 0.8333, 0.347], ["H", 0.6667, 0.6667, 0.347], ["H", 0.6667, 0.1667, 0.347], ["H", 0.8333, 0.5, 0.347], ["H", 0.0, 0.8333, 0.347], ["H", 1.0, 0.3333, 0.347], ["Ga", 0.9957, 0.4946, 0.002], ["Ga", 0.1664, 0.8324, 0.9998], ["Ga", 0.9992, 0.9963, 0.9999], ["Ga", 0.1619, 0.3255, 0.0018], ["Ga", 0.3308, 0.6665, 0.0004], ["Ga", 0.3339, 0.1666, 0.0032], ["Ga", 0.4982, 0.4986, 0.9995], ["Ga", 0.662, 0.8335, 0.9972], ["Ga", 0.4967, 0.9986, 0.9986], ["Ga", 0.6648, 0.336, 0.0003], ["Ga", 0.8386, 0.6689, 0.9992], ["Ga", 0.8253, 0.16, 0.0017], ["N", 0.1629, 0.6637, 0.0139], ["N", 0.3326, 0.9979, 0.0142], ["N", 0.1637, 0.1613, 0.0154], ["N", 0.3301, 0.4977, 0.0131], ["N", 0.4987, 0.8328, 0.0139], ["N", 0.5006, 0.3362, 0.015], ["N", 0.6677, 0.6683, 0.0116], ["N", 0.8304, 0.9943, 0.0132], ["N", 0.6612, 0.1668, 0.0136], ["N", 0.8314, 0.5003, 0.0145], ["N", 0.0015, 0.8328, 0.0143], ["N", 0.9954, 0.3274, 0.015], ["Ga", 0.1664, 0.6667, 0.0563], ["Ga", 0.3336, 0.9992, 0.0563], ["Ga", 0.1658, 0.1655, 0.057], ["Ga", 0.3332, 0.5, 0.056], ["Ga", 0.5005, 0.8338, 0.0559], ["Ga", 0.5007, 0.3344, 0.0567], ["Ga", 0.6673, 0.6677, 0.0551], ["Ga", 0.8328, 0.9984, 0.0558], ["Ga", 0.6651, 0.1666, 0.0561], ["Ga", 0.8328, 0.5003, 0.0564], ["Ga", 0.0004, 0.8333, 0.0562], ["Ga", 0.9994, 0.3325, 0.0569], ["N", 0.0, 0.5, 0.0702], ["N", 0.1667, 0.8333, 0.0702], ["N", 0.0, 0.0, 0.0702], ["N", 0.1667, 0.3333, 0.0702], ["N", 0.3333, 0.6667, 0.0702], ["N", 0.3333, 0.1667, 0.0702], ["N", 0.5, 0.5, 0.0702], ["N", 0.6667, 0.8333, 0.0702], ["N", 0.5, 0.0, 0.0702], ["N", 0.6667, 0.3333, 0.0702], ["N", 0.8333, 0.6667, 0.0702], ["N", 0.8333, 0.1667, 0.0702], ["Ga", 0.0, 0.5, 0.1126], ["Ga", 0.1667, 0.8333, 0.1126], ["Ga", 0.0, 0.0, 0.1126], ["Ga", 0.1667, 0.3333, 0.1126], ["Ga", 0.3333, 0.6667, 0.1126], ["Ga", 0.3333, 0.1667, 0.1126], ["Ga", 0.5, 0.5, 0.1126], ["Ga", 0.6667, 0.8333, 0.1126], ["Ga", 0.5, 0.0, 0.1126], ["Ga", 0.6667, 0.3333, 0.1126], ["Ga", 0.8333, 0.6667, 0.1126], ["Ga", 0.8333, 0.1667, 0.1126], ["N", 0.1667, 0.6667, 0.1265], ["N", 0.3333, 1.0, 0.1265], ["N", 0.1667, 0.1667, 0.1265], ["N", 0.3333, 0.5, 0.1265], ["N", 0.5, 0.8333, 0.1265], ["N", 0.5, 0.3333, 0.1265], ["N", 0.6667, 0.6667, 0.1265], ["N", 0.8333, 1.0, 0.1265], ["N", 0.6667, 0.1667, 0.1265], ["N", 0.8333, 0.5, 0.1265], ["N", 0.0, 0.8333, 0.1265], ["N", 1.0, 0.3333, 0.1265], ["Ga", 0.1667, 0.6667, 0.1689], ["Ga", 0.3333, 1.0, 0.1689], ["Ga", 0.1667, 0.1667, 0.1689], ["Ga", 0.3333, 0.5, 0.1689], ["Ga", 0.5, 0.8333, 0.1689], ["Ga", 0.5, 0.3333, 0.1689], ["Ga", 0.6667, 0.6667, 0.1689], ["Ga", 0.8333, 1.0, 0.1689], ["Ga", 0.6667, 0.1667, 0.1689], ["Ga", 0.8333, 0.5, 0.1689], ["Ga", 0.0, 0.8333, 0.1689], ["Ga", 1.0, 0.3333, 0.1689], ["N", 0.0, 0.5, 0.1827], ["N", 0.1667, 0.8333, 0.1827], ["N", 0.0, 0.0, 0.1827], ["N", 0.1667, 0.3333, 0.1827], ["N", 0.3333, 0.6667, 0.1827], ["N", 0.3333, 0.1667, 0.1827], ["N", 0.5, 0.5, 0.1827], ["N", 0.6667, 0.8333, 0.1827], ["N", 0.5, 0.0, 0.1827], ["N", 0.6667, 0.3333, 0.1827], ["N", 0.8333, 0.6667, 0.1827], ["N", 0.8333, 0.1667, 0.1827], ["Ga", 0.0, 0.5, 0.2252], ["Ga", 0.1667, 0.8333, 0.2252], ["Ga", 0.0, 0.0, 0.2252], ["Ga", 0.1667, 0.3333, 0.2252], ["Ga", 0.3333, 0.6667, 0.2252], ["Ga", 0.3333, 0.1667, 0.2252], ["Ga", 0.5, 0.5, 0.2252], ["Ga", 0.6667, 0.8333, 0.2252], ["Ga", 0.5, 0.0, 0.2252], ["Ga", 0.6667, 0.3333, 0.2252], ["Ga", 0.8333, 0.6667, 0.2252], ["Ga", 0.8333, 0.1667, 0.2252], ["N", 0.1667, 0.6667, 0.239], ["N", 0.3333, 1.0, 0.239], ["N", 0.1667, 0.1667, 0.239], ["N", 0.3333, 0.5, 0.239], ["N", 0.5, 0.8333, 0.239], ["N", 0.5, 0.3333, 0.239], ["N", 0.6667, 0.6667, 0.239], ["N", 0.8333, 1.0, 0.239], ["N", 0.6667, 0.1667, 0.239], ["N", 0.8333, 0.5, 0.239], ["N", 0.0, 0.8333, 0.239], ["N", 1.0, 0.3333, 0.239], ["H", 0.3333, 1.0, 0.2611], ["H", 0.1667, 0.1667, 0.2611], ["H", 0.3333, 0.5, 0.2611], ["H", 0.5, 0.8333, 0.2611], ["H", 0.6667, 0.6667, 0.2611], ["H", 0.6667, 0.1667, 0.2611], ["H", 0.8333, 0.5, 0.2611], ["H", 0.0, 0.8333, 0.2611], ["H", 1.0, 0.3333, 0.2611], ["Ti", 0.1848, 0.6764, 0.6669], ["O", 0.1823, 0.0166, 0.9171], ["Ga", 0.7177, 0.0947, 0.8247], ["O", 0.0641, 0.7124, 0.6913], ["Ga", 0.3717, 0.5805, 0.7124], ["O", 0.9587, 0.7562, 0.9018], ["O", 0.7365, 0.5119, 0.7068], ["Ga", 0.3768, 0.7456, 0.7692], ["O", 0.6817, 0.6768, 0.9156], ["O", 0.9885, 0.831, 0.8012], ["O", 0.295, 0.9205, 0.7953], ["O", 0.2851, 0.2468, 0.7491], ["Ti", 0.3178, 0.8058, 0.9378], ["Ga", 0.411, 0.6216, 0.8708], ["Ti", 0.4553, 0.0671, 0.7815], ["Ti", 0.8386, 0.6671, 0.8268], ["Ga", 0.2956, 0.1122, 0.7253], ["O", 0.1816, 0.7132, 0.9098], ["Ga", 0.0886, 0.3009, 0.789], ["O", 0.6609, 0.3742, 0.9604], ["O", 0.2491, 0.6522, 0.7036], ["O", 0.7433, 0.3506, 0.7593], ["Ti", 0.017, 0.6238, 0.887], ["O", 0.6779, 0.8954, 0.6472], ["O", 0.4928, 0.499, 0.9589], ["O", 0.328, 0.6812, 0.9605], ["O", 0.5097, 0.0329, 0.6461], ["Ti", 0.1817, 0.2657, 0.8436], ["O", 0.4903, 0.987, 0.9587], ["O", 0.531, 0.6462, 0.6915], ["O", 0.8913, 0.6768, 0.9603], ["O", 0.8858, 0.8475, 0.8512], ["Ga", 0.5289, 0.7787, 0.6695], ["O", 0.4848, 0.8821, 0.9112], ["Ti", 0.7796, 0.7274, 0.8826], ["O", 0.4709, 0.4648, 0.6481], ["O", 0.0136, 0.1947, 0.8653], ["O", 0.3339, 0.7267, 0.8597], ["Ga", 0.487, 0.3364, 0.942], ["O", 0.3478, 0.0067, 0.6994], ["Ga", 0.8161, 0.6865, 0.7284], ["O", 0.0218, 0.9839, 0.96], ["O", 0.0413, 0.2774, 0.752], ["Ga", 0.9401, 0.9585, 0.8177], ["O", 0.7701, 0.1241, 0.9059], ["O", 0.2722, 0.4369, 0.8653], ["O", 0.4683, 0.2353, 0.7978], ["O", 0.874, 0.4852, 0.9079], ["O", 0.4036, 0.6098, 0.751], ["O", 0.0609, 0.5345, 0.6469], ["Ti", 0.512, 0.0292, 0.7195], ["Ti", 0.933, 0.4483, 0.8325], ["O", 0.1146, 0.2746, 0.9634], ["Ga", 0.5383, 0.6619, 0.9368], ["O", 0.6594, 0.3664, 0.649], ["O", 0.8173, 0.1947, 0.6448], ["O", 0.4966, 0.7383, 0.7972], ["Ga", 0.6505, 0.3857, 0.7855], ["Ga", 0.8364, 0.5021, 0.9447], ["O", 0.8994, 0.8201, 0.6992], ["O", 0.1923, 0.6985, 0.7623], ["O", 0.5479, 0.4727, 0.7748], ["O", 0.8056, 0.1439, 0.9616], ["Ga", 0.1578, 0.2698, 0.7269], ["Ga", 0.2321, 0.4093, 0.9056], ["Ti", 0.4415, 0.8997, 0.8722], ["O", 0.2673, 0.1834, 0.8575], ["O", 0.4651, 0.1435, 0.7437], ["Ga", 0.3532, 0.0241, 0.6601], ["O", 0.5885, 0.9531, 0.8478], ["Ga", 0.0275, 0.1107, 0.671], ["O", 0.1899, 0.8459, 0.6473], ["Ga", 0.5817, 0.6545, 0.7732], ["Ga", 0.6268, 0.806, 0.8272], ["O", 0.1466, 0.2728, 0.6488], ["Ga", 0.0405, 0.8454, 0.937], ["Ti", 0.6064, 0.4513, 0.6744], ["O", 0.0468, 0.3463, 0.913], ["O", 0.9573, 0.4478, 0.9631], ["Ti", 0.1224, 0.8324, 0.7744], ["O", 0.9684, 0.6854, 0.7471], ["O", 0.2702, 0.3721, 0.8063], ["O", 0.0033, 0.9657, 0.6474], ["O", 0.276, 0.2803, 0.9162], ["O", 0.4742, 0.9241, 0.7527], ["O", 0.3614, 0.0065, 0.874], ["O", 0.1857, 0.8386, 0.9595], ["Ga", 0.7722, 0.3681, 0.7217], ["O", 0.317, 0.1578, 0.6464], ["O", 0.807, 0.2554, 0.846], ["Ti", 0.9753, 0.798, 0.6689], ["O", 0.8774, 0.0901, 0.6905], ["O", 0.0101, 0.4539, 0.8689], ["O", 0.2589, 0.4031, 0.6995], ["O", 0.964, 0.4528, 0.7182], ["O", 0.3571, 0.7071, 0.6483], ["O", 0.682, 0.1865, 0.7041], ["Ti", 0.906, 0.2544, 0.8818], ["Ti", 0.7285, 0.0837, 0.6741], ["O", 0.6359, 0.836, 0.9567], ["O", 0.4905, 0.2535, 0.9084], ["O", 0.7016, 0.6916, 0.8101], ["O", 0.1693, 0.9611, 0.7487], ["O", 0.029, 0.4072, 0.8081], ["O", 0.9969, 0.6432, 0.8458], ["O", 0.6194, 0.1111, 0.7961], ["O", 0.4601, 0.3153, 0.6933], ["O", 0.3861, 0.5876, 0.9112], ["O", 0.3404, 0.1981, 0.9643], ["Ga", 0.3747, 0.3234, 0.7831], ["O", 0.5535, 0.9244, 0.6941], ["Ti", 0.0782, 0.6263, 0.7266], ["Ga", 0.9684, 0.2957, 0.9484], ["Ga", 0.1727, 0.1492, 0.9443], ["O", 0.163, 0.1393, 0.6994], ["O", 0.7465, 0.5818, 0.8622], ["O", 0.0643, 0.1426, 0.8116], ["Ti", 0.3251, 0.1323, 0.8917], ["Ga", 0.6484, 0.0088, 0.9364], ["O", 0.7808, 0.9733, 0.8136], ["Ga", 0.3154, 0.3131, 0.6699], ["O", 0.8329, 0.6641, 0.6485], ["O", 0.7932, 0.4856, 0.8125], ["O", 0.5967, 0.7191, 0.8629], ["O", 0.7232, 0.7477, 0.7488]]}, "definitions": "The barrier for holes is the channel's valence edge less the insulator's, and that for electrons is the insulator's conduction edge less the channel's. By our own rule, the glass's valence edge passes over one filled level for every 20 anions, which in oxides usually puts it 0.2 to 0.7 eV under the highest, and with nitrogen can put it further. Its conduction edge passes over up to as many empty levels that are spread over fewer than ten atoms.", "run_times": ["r²SCAN and HSE06 on the channel's crystal (4 atoms): 11 s on 16 vCPUs (Intel Xeon).", "melt, quench and vibrations of the glass with PET-MAD, 6 runs (116 atoms): 2,229 to 3,043 s each on 4 vCPUs (AMD EPYC).", "r²SCAN relaxation of the glass in the DFT code, 6 runs (116 atoms): 221 to 448 s each on 16 vCPUs (AMD EPYC).", "levels of the glass in the DFT code, once with HSE06 and twice with dielectric-dependent PBE0, 6 runs (116 atoms): 527 to 951 s each on 16 vCPUs (AMD EPYC, Intel Xeon).", "melt and quench of the insulator on the channel with PET-MAD, 10 runs (293 atoms): 1,078 to 2,551 s each on 16 vCPUs (AMD EPYC, Intel Xeon).", "r²SCAN relaxation of the stack in the DFT code, 10 runs (383 atoms): 368 to 882 s each on 16 vCPUs (AMD EPYC, Intel Xeon)."]}